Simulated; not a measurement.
{"reaction": "Ta(NEt2)5 → TaH(NEt2)4 + EtN=CHMe", "what": "β-Hydride elimination from NEt2 in pentakis(diethylamido)tantalum, in the gas", "ligands": {"NEt2": "diethylamido"}, "about": "Each species is calculated as one uncharged molecule in vacuum, in its lowest form found, whatever its form in a real solid, liquid or vapour. Molecules are chosen to fill series, and some have never been made.", "series": ["β-Hydride elimination from NEt2 in M(NEt2)5, in the gas", "β-Hydride elimination from X in TaX5, in the gas", "β-Hydride elimination from NEt2 in Ta(NEt2)Z4, in the gas"], "method": {"program": "The DFT code, in Gaussian basis sets, with all electrons and scalar relativity (X2C).", "structures": "Shapes, conformers and spins were searched with the learned potential OrbMol-v2. The lowest few of each spin were then relaxed in PBE0-D3(BJ), which also gave the harmonic vibrations. That used x2c-TZVPPall on C and H, and the energies' basis on other atoms.", "energies": "Single points on those structures, each with a search for lower electronic states, in x2c-TZVPPall (quadruple zeta from K on) with added diffuse functions, and with no counterpoise correction. Open shells are unrestricted, and so is a singlet where that lowers it. Each species has the spin that is lowest in ωB97M-V, which is the main method. ωB97M(2) is a double hybrid.", "thermal_terms": "An ideal gas at 1 bar, of rigid rotors with PBE0-D3(BJ)'s unscaled harmonic vibrations. The entropy of modes under about 100 cm⁻¹ is damped by Grimme's formula. Only one conformer counts, so entropies and free energies of floppy molecules are rough. All the methods share these terms, and the spin–orbit shift.", "charges_and_bond_orders": "Intrinsic charges and spin populations come from the DFT code's own form of intrinsic atomic orbitals, and bond orders are Wiberg–Mayer indices in similar orbitals.", "spin_orbit_coupling": "Its shift is that of self-consistent two-component PBE0, in a triple-zeta basis with spin–orbit core potentials on heavy atoms. A light degenerate radical has its first-order lowering instead, and a free F, Cl or Br atom has its hydride's shift plus that lowering (an atom's from the DFT code's built-in PBE atom)."}, "check_against_measurements": "This kind of step is unchecked, as the check had no such case. On 16 measured enthalpies of reductive elimination (of H2, CH4, SiH4 or a halogen, mostly from groups 13 and 14), ωB97M-V is off by a mean of 11 kJ/mol (3.7%), and passes the marks that were set beforehand.", "check_of_the_search": "Of 139 random reactions that were searched again, with 2.5 times the effort and other random starts, 0 of 263 species and 2 of 32 saddles came out over 4 kJ/mol lower. The largest fall in a barrier was 41 kJ/mol (13%). The reaction enthalpies moved by a mean of 0.1 kJ/mol (0.04%). That leaves out 1 whose repeat hadn't ended.", "products_less_reactants": {"enthalpy_at_298_K_kJ_per_mol": {"ωB97M-V": 119.3, "PBE0-D3(BJ)": 121.1, "r²SCAN-D4": 120.7, "ωB97M(2)": 122.7}, "agreement": "The 4 values agree on its sign. They span 3 kJ/mol, or 3% of ωB97M-V's.", "its_parts_kJ_per_mol": {"ωB97M-V electronic energy": 137.8, "spin–orbit shift": -0.3, "PBE0-D3(BJ) zero-point energy": -20.7, "heating to 298 K": 2.6}, "PBE0-D3(BJ)_entropy_at_298_K_J_per_mol_K": 227, "ωB97M-V_Gibbs_energy_at_1_bar_kJ_per_mol": {"298 K": 52, "500 K": 6, "700 K": -39}, "D3(BJ)_dispersion's_part_of_PBE0's_value_kJ_per_mol": 48.5}, "barrier": {"path": "One step, in the reactant's spin, in which a hydrogen moves from the ligand's β carbon to the centre, through a four-membered ring. No other mechanism was searched, and one may be faster.", "search": "It's the lowest found in 48 tries with the learned potential OrbMol-v2, refined in PBE0-D3(BJ). Only the potential's own saddle, which lies close by, was followed downhill to both sides.", "check_against_measurements": "This reaction counts as unchecked, as the check had too few cases like it. A check on 9 measured activation energies (of β-hydride elimination from alkyls of B, Al and Ga, and of the decay of SiH4, Si2H6 and GeH4) missed its marks, as only 5 gave a saddle in PBE0. With ωB97M-V added for such saddles, 9 of the same cases give one, and ωB97M-V is off by a mean of 10 kJ/mol (6.3%), and most on Si2H6, whose saddle lies under its products. Its changes between like molecules are 83% off, and too few are clear for a verdict.", "from_the_separate_reactants_to_the_saddle_without_tunnelling": {"enthalpy_at_298_K_kJ_per_mol": {"ωB97M-V": 156.3, "PBE0-D3(BJ)": 157.0, "r²SCAN-D4": 153.6, "ωB97M(2)": 155.4}, "agreement": "The 4 values agree on its sign. They span 3 kJ/mol, or 2% of ωB97M-V's.", "its_parts_kJ_per_mol": {"ωB97M-V electronic energy": 168.7, "spin–orbit shift": 0.3, "PBE0-D3(BJ) zero-point energy": -12.5, "heating to 298 K": -0.2}, "PBE0-D3(BJ)_entropy_at_298_K_J_per_mol_K": 3, "ωB97M-V_Gibbs_energy_at_1_bar_kJ_per_mol": {"298 K": 155, "500 K": 155, "700 K": 156}, "D3(BJ)_dispersion's_part_of_PBE0's_value_kJ_per_mol": 4.1}, "saddle_in_PBE0-D3(BJ)": {"imaginary_wavenumber_cm⁻¹": 297, "breaking": [{"bond": "C–H", "length_Å": 1.863, "order": 0.2}, {"bond": "Ta–N", "length_Å": 2.388, "order": 0.32}], "forming": [{"bond": "Ta–H", "length_Å": 1.858, "order": 0.52}], "moving_hydrogen's_intrinsic_charge_e": -0.25, "centre's_intrinsic_charge_e": 1.44, "atoms_Å": "Ta 0.000 0.000 0.000; C 1.400 -3.511 2.022; C 1.726 -2.476 0.954; N 0.575 -1.940 0.250; C -0.235 -2.991 -0.365; C 0.531 -3.969 -1.247; H 2.315 -3.796 2.545; H 0.965 -4.421 1.604; H 0.701 -3.121 2.764; H 2.254 -1.641 1.408; H 2.435 -2.931 0.247; H -0.761 -3.567 0.410; H -1.014 -2.517 -0.961; H 1.106 -3.455 -2.020; H -0.172 -4.640 -1.744; H 1.226 -4.585 -0.675; C -3.821 1.187 -1.024; C -2.833 0.073 -1.334; N -1.982 -0.289 -0.217; C -2.732 -0.840 0.907; C -3.677 -1.981 0.557; H -4.517 0.917 -0.227; H -4.413 1.423 -1.912; H -3.291 2.091 -0.717; H -3.387 -0.804 -1.698; H -2.196 0.391 -2.152; H -3.304 -0.051 1.412; H -2.021 -1.205 1.647; H -4.082 -2.409 1.476; H -4.522 -1.652 -0.050; H -3.160 -2.775 0.015; C 4.641 -0.200 -0.528; C 3.173 -0.123 -0.910; N 2.359 0.307 0.213; C 2.204 1.575 0.453; C 2.848 2.718 -0.261; H 4.776 -0.857 0.332; H 5.234 -0.591 -1.358; H 5.036 0.783 -0.264; H 2.826 -1.115 -1.202; H 3.040 0.518 -1.788; H 0.423 1.808 -0.040; H 1.791 1.813 1.428; H 2.228 3.609 -0.174; H 3.038 2.517 -1.312; H 3.806 2.932 0.222; C 1.019 2.175 -3.630; C -0.051 1.758 -2.632; N 0.180 0.497 -1.955; C 0.484 -0.599 -2.870; C -0.603 -0.964 -3.871; H 0.815 3.187 -3.984; H 2.012 2.171 -3.177; H 1.050 1.524 -4.506; H -1.015 1.742 -3.166; H -0.148 2.525 -1.864; H 1.408 -0.374 -3.420; H 0.716 -1.482 -2.276; H -0.888 -0.115 -4.496; H -0.241 -1.752 -4.534; H -1.499 -1.330 -3.370; C 1.226 -0.109 3.810; C -0.079 -0.254 3.040; N -0.199 0.662 1.916; C -0.545 1.998 2.359; C -2.040 2.227 2.526; H 1.329 0.885 4.250; H 2.077 -0.273 3.147; H 1.277 -0.835 4.626; H -0.926 -0.118 3.730; H -0.155 -1.278 2.675; H -0.167 2.721 1.631; H -0.047 2.219 3.312; H -2.235 3.233 2.907; H -2.477 1.514 3.229; H -2.549 2.115 1.569"}}, "rates": {"method": "Transition-state theory for this one path, with no tunnelling or recrossing. It's capped where the step or its reverse would outrun the collisions of hard spheres 5 Å across. It's the forward rate alone, in the high-pressure limit, so a small molecule at a reactor's pressure can be far slower, and a surface far faster. The rates aren't checked against measurements, and an error of 10 kJ/mol changes one 8-fold at 300 °C. The methods share their entropies, whose error can be tenfold too, and isn't in the spread.", "200 °C": {"log10_of_the_rate_per_s": {"ωB97M-V": -4.2, "PBE0-D3(BJ)": -4.2, "r²SCAN-D4": -3.9, "ωB97M(2)": -4.1}, "spread_across_methods_in_powers_of_ten": 0.4, "in_ωB97M-V": {"set_by": "the saddle", "ΔH_kJ_per_mol": 156, "log10_of_the_prefactor_of_exp(−ΔH/RT)_per_s": 13.0}}, "300 °C": {"log10_of_the_rate_per_s": {"ωB97M-V": -1.1, "PBE0-D3(BJ)": -1.2, "r²SCAN-D4": -0.9, "ωB97M(2)": -1.0}, "spread_across_methods_in_powers_of_ten": 0.3, "in_ωB97M-V": {"set_by": "the saddle", "ΔH_kJ_per_mol": 156, "log10_of_the_prefactor_of_exp(−ΔH/RT)_per_s": 13.1}}, "400 °C": {"log10_of_the_rate_per_s": {"ωB97M-V": 1.1, "PBE0-D3(BJ)": 1.0, "r²SCAN-D4": 1.3, "ωB97M(2)": 1.1}, "spread_across_methods_in_powers_of_ten": 0.3, "in_ωB97M-V": {"set_by": "the saddle", "ΔH_kJ_per_mol": 155, "log10_of_the_prefactor_of_exp(−ΔH/RT)_per_s": 13.1}}}, "species": [{"species": "Ta(NEt2)5", "name": "pentakis(diethylamido)tantalum", "formula": "C20H50N5Ta", "spin": "singlet", "starts_relaxed": {"by the learned potential": 104, "by DFT, until clearly higher": 1}, "in_PBE0-D3(BJ)": {"bonds_to_the_centre": [{"ligand": "NEt2", "count": 2, "distances_Å": {"Ta–N": 2.021}, "bond_order": 0.91, "relaxed_force_constant_N_per_m": 277, "ligand's_intrinsic_charge_e": -0.3}, {"ligand": "NEt2", "count": 2, "distances_Å": {"Ta–N": 2.065}, "bond_order": 0.84, "relaxed_force_constant_N_per_m": 247, "ligand's_intrinsic_charge_e": -0.35}, {"ligand": "NEt2", "count": 1, "distances_Å": {"Ta–N": 1.985}, "bond_order": 1.05, "relaxed_force_constant_N_per_m": 346, "ligand's_intrinsic_charge_e": -0.24}], "angles_degrees": {"N–Ta–N": [86, 87, 91, 96, 97, 110, 112, 138, 166]}, "centre's_charge_e": {"intrinsic": 1.52, "Bader": 2.69}, "dipole_moment_D": 0.42, "highest_filled_level_eV": -5.27, "orbital_gap_eV": 5.03, "zero_point_energy_kJ_per_mol": 1830.6, "entropy_at_298_K_J_per_mol_K": 889, "strongest_harmonic_infrared_bands_[cm⁻¹,km/mol]": [[1043, 267], [2983, 158], [3046, 179], [3118, 217], [3128, 159]], "atoms_Å": "Ta 0.000 0.000 0.000; C -0.131 -3.186 2.614; C 0.780 -2.301 1.774; N 0.247 -1.950 0.473; C 0.150 -3.079 -0.417; C -0.095 -2.668 -1.854; H 0.336 -3.397 3.578; H -0.325 -4.142 2.125; H -1.091 -2.702 2.798; H 0.986 -1.383 2.333; H 1.751 -2.810 1.658; H 1.082 -3.667 -0.366; H -0.646 -3.768 -0.103; H -1.034 -2.119 -1.949; H -0.151 -3.542 -2.504; H 0.717 -2.034 -2.221; C -4.171 0.694 -1.080; C -2.917 -0.132 -1.337; N -2.036 -0.282 -0.200; C -2.697 -0.898 0.938; C -3.309 -2.267 0.681; H -4.846 0.212 -0.370; H -4.723 0.837 -2.011; H -3.918 1.681 -0.684; H -3.230 -1.116 -1.718; H -2.344 0.325 -2.142; H -3.479 -0.231 1.332; H -1.968 -0.992 1.745; H -3.689 -2.691 1.613; H -4.143 -2.219 -0.022; H -2.564 -2.953 0.276; C 4.023 -1.005 0.868; C 3.010 -1.033 -0.270; N 2.056 0.058 -0.254; C 2.713 1.350 -0.416; C 3.742 1.470 -1.534; H 3.519 -1.016 1.837; H 4.674 -1.880 0.817; H 4.659 -0.119 0.832; H 2.460 -1.969 -0.229; H 3.560 -1.049 -1.222; H 1.937 2.098 -0.578; H 3.210 1.637 0.523; H 4.053 2.513 -1.625; H 3.335 1.157 -2.496; H 4.640 0.880 -1.341; C -0.168 3.625 -1.394; C -0.956 2.345 -1.634; N -0.138 1.144 -1.649; C 0.549 0.931 -2.905; C -0.336 0.440 -4.043; H -0.824 4.496 -1.467; H 0.277 3.618 -0.398; H 0.634 3.751 -2.124; H -1.517 2.439 -2.573; H -1.710 2.247 -0.851; H 1.048 1.858 -3.222; H 1.344 0.204 -2.735; H -1.151 1.135 -4.255; H 0.250 0.335 -4.959; H -0.775 -0.530 -3.806; C 1.466 2.788 2.692; C 1.038 1.339 2.521; N -0.092 1.145 1.619; C -1.276 1.904 2.011; C -1.763 1.618 3.423; H 0.708 3.389 3.196; H 1.675 3.246 1.724; H 2.376 2.834 3.293; H 0.804 0.914 3.506; H 1.877 0.764 2.131; H -2.070 1.667 1.305; H -1.081 2.979 1.909; H -2.708 2.137 3.597; H -1.058 1.956 4.184; H -1.932 0.550 3.567"}}, {"species": "TaH(NEt2)4", "name": "tetrakis(diethylamido)hydridotantalum", "formula": "C16H41N4Ta", "spin": "singlet", "starts_relaxed": {"by the learned potential": 88, "by DFT, until clearly higher": 2}, "in_PBE0-D3(BJ)": {"bonds_to_the_centre": [{"ligand": "H", "count": 1, "distances_Å": {"Ta–H": 1.766}, "bond_order": 0.77, "relaxed_force_constant_N_per_m": 183, "ligand's_intrinsic_charge_e": -0.27}, {"ligand": "NEt2", "count": 3, "distances_Å": {"Ta–N": 2.006}, "bond_order": 0.99, "relaxed_force_constant_N_per_m": 306, "ligand's_intrinsic_charge_e": -0.26}, {"ligand": "NEt2", "count": 1, "distances_Å": {"Ta–N": 1.983}, "bond_order": 1.02, "relaxed_force_constant_N_per_m": 339, "ligand's_intrinsic_charge_e": -0.25}], "angles_degrees": {"H–Ta–N": [72, 73, 111, 135], "N–Ta–N": [98, 101, 114, 144]}, "centre's_charge_e": {"intrinsic": 1.36, "Bader": 2.55}, "dipole_moment_D": 1.87, "highest_filled_level_eV": -5.67, "orbital_gap_eV": 5.43, "zero_point_energy_kJ_per_mol": 1481.9, "entropy_at_298_K_J_per_mol_K": 785, "strongest_harmonic_infrared_bands_[cm⁻¹,km/mol]": [[1042, 180], [1819, 226], [2951, 171], [3051, 209], [3123, 186]], "atoms_Å": "Ta 0.000 0.000 0.000; H 1.621 0.031 -0.700; C 3.601 -0.411 1.358; C 2.568 -1.486 1.065; N 1.189 -1.058 1.221; C 0.584 -1.515 2.461; C 1.172 -0.919 3.731; H 4.612 -0.802 1.220; H 3.517 -0.035 2.379; H 3.462 0.428 0.673; H 2.748 -2.352 1.716; H 2.718 -1.833 0.039; H 0.652 -2.613 2.514; H -0.487 -1.289 2.449; H 1.110 0.170 3.708; H 0.626 -1.277 4.607; H 2.220 -1.198 3.856; C 1.052 0.901 -3.653; C 1.007 1.781 -2.414; N -0.003 1.359 -1.465; C -1.300 1.976 -1.709; C -1.405 3.419 -1.245; H 0.089 0.889 -4.170; H 1.299 -0.123 -3.367; H 1.805 1.257 -4.360; H 1.980 1.757 -1.923; H 0.828 2.821 -2.713; H -1.545 1.907 -2.778; H -2.079 1.395 -1.203; H -0.647 4.047 -1.717; H -1.273 3.477 -0.165; H -2.384 3.835 -1.494; C -0.185 -3.740 -0.646; C -1.233 -2.749 -0.170; N -1.108 -1.438 -0.797; C -1.796 -1.367 -2.079; C -3.304 -1.209 -1.952; H 0.810 -3.384 -0.378; H -0.222 -3.865 -1.730; H -0.341 -4.720 -0.189; H -2.236 -3.146 -0.365; H -1.165 -2.651 0.915; H -1.388 -0.534 -2.651; H -1.574 -2.271 -2.661; H -3.554 -0.289 -1.420; H -3.755 -2.041 -1.408; H -3.769 -1.169 -2.939; C 0.973 2.585 1.737; C -0.430 2.197 2.161; N -0.955 1.084 1.403; C -2.247 0.632 1.879; C -3.396 1.602 1.638; H 1.337 3.417 2.342; H 0.996 2.891 0.690; H 1.666 1.750 1.861; H -0.432 1.940 3.233; H -1.083 3.076 2.068; H -2.185 0.413 2.959; H -2.491 -0.318 1.391; H -3.240 2.550 2.154; H -4.333 1.177 2.004; H -3.510 1.813 0.573"}}, {"species": "EtN=CHMe", "name": "N-ethylethanimine", "formula": "C4H9N", "smiles": "CC=NCC", "spin": "singlet"}], "run_times": ["search over shapes, conformers and spins, with the learned potential OrbMol-v2, 3 runs (14 to 76 atoms): 39 to 5,278 s each on 4 vCPUs (AMD EPYC).", "PBE0-D3(BJ) relaxations and vibrations, in the DFT code (76 atoms): 95 s on one H200.", "single points in four functionals, with PBE0's charges and bond orders, in the DFT code, 2 runs (76 atoms): 56 to 66 s each on one H200.", "PBE0-D3(BJ) relaxations and vibrations, in the DFT code (62 atoms): 1,384 s on 32 vCPUs (AMD EPYC).", "single points in four functionals, with PBE0's charges and bond orders, in the DFT code (62 atoms): 490 s on 32 vCPUs (AMD EPYC).", "PBE0-D3(BJ) relaxations and vibrations, in the DFT code (14 atoms): 23 s on 4 vCPUs (AMD EPYC).", "single points in four functionals, with PBE0's charges and bond orders, in the DFT code (14 atoms): 47 s on 4 vCPUs (AMD EPYC).", "PBE0 single points without and with spin–orbit coupling, in the DFT code, 3 runs (62 to 76 atoms): 58 to 79 s each on 32 vCPUs (AMD EPYC).", "PBE0 single points without and with spin–orbit coupling, in the DFT code (14 atoms): 5 s on 4 vCPUs (AMD EPYC).", "search for the saddle point, with the learned potential OrbMol-v2 (76 atoms): 10,418 s on 4 vCPUs (AMD EPYC).", "PBE0-D3(BJ) saddle search and vibrations, in the DFT code (76 atoms): 132 s on one H200."]}